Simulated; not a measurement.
{"formula": "ZrCuSn", "space_group": "P6_3/mmc", "property": "Bader charges", "method": {"name": "r²SCAN, with Bader's analysis of the density", "program": "our DFT code", "known_error": "In our tests on over 100 crystals, our DFT code's and VASP's mean charges of an element differed by 0.01 e in the median, and by about 0.3 e at most, in perchlorates, where our DFT code's match a calculation with all the electrons."}, "notes": ["A Bader charge is not an oxidation state: in a salt it's usually smaller, and in an alloy it also counts how the atoms share the space.", "Our own script averages the atoms' charges, and gives any maximum of the density on a bond between two like atoms of a non-metal or metalloid to those atoms.", "Electrons between the atoms, as in an electride, count as an atom's unless the density has a maximum there.", "The values leave out spin–orbit coupling."], "caution": "The crystal's structure or ground state is in some doubt; see the notes after the results.", "structure": {"cell": {"a": 4.452, "c": 6.503}, "sites": [["Zr", "2a", 0, 0, 0], ["Cu", "2c", "1/3", "2/3", 0.25], ["Sn", "2d", "1/3", "2/3", 0.75]], "relaxed_in": "r²SCAN", "starting_structure": "a calculated one from the Open Quantum Materials Database"}, "values": {"mean_charges_e": {"Zr": 1.3, "Cu": -0.53, "Sn": -0.77}, "mean_basin_volumes_Å3": {"Zr": 15.9, "Cu": 15.8, "Sn": 24.0}}, "ground_state": {"method": "r²SCAN", "program": "our DFT code", "energy_above_hull_meV_per_atom": 20, "magnetic_order": "none"}, "notes_on_the_results": {"notes": ["The remaining notes are on the crystal's structure and ground state.", "The crystal lies 20 meV per atom above another structure of this formula, one from the Materials Project in space group Pnma."]}, "run_times": {"this_property": ["Our DFT code, r²SCAN single point with Bader charges (6 atoms, 968 k-points): 27 s on 4 vCPUs (Intel Xeon)."]}}